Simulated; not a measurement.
{"formula": "VSbO5", "space_group": "C2/c", "property": "Seebeck coefficient against doping and temperature", "of": {"carriers": "holes"}, "method": {"name": "Boltzmann equation at a constant relaxation time, on HSE06's bands with spin–orbit coupling, as our own script fitted them to its levels and r²SCAN's", "program": "The DFT code and BoltzTraP2 26.3.1", "known_error": "In our only tests with gaps over 1 eV in r²SCAN, on three oxides and TiCoSb, whose gaps reach 2.2 eV, it fell short of all 14 measured coefficients, typically by a third."}, "notes": ["BoltzTraP2 interpolated the bands from 136 k-points that symmetry leaves distinct, and misses further points near the edges by about 1 meV.", "Each mass is that of one parabolic band with as many holes and the same conductivity or Seebeck coefficient.", "The values without an axis are for grains of all orientations side by side. In so low a symmetry the axes are the conductivity's principal ones, which are found anew at each doping and temperature.", "While one sign of carrier conducts, the coefficient depends on how the relaxation time changes with energy, and not on its length. The second set of values has scattering in proportion to the density of states, which in doped crystals missed measurements by more, nearly always falling short, and sometimes had the wrong sign.", "Doping only moves the Fermi level in the static crystal's bands, which is crude at 10²¹ per cm³. Phonon drag and polarons are left out, and whether the crystal can be so doped or so heated isn't calculated.", "The remaining notes are on the crystal's structure and ground state.", "In our tests on thirteen oxides of pentavalent V, the gap in r²SCAN was from 13% narrower than the measured one to 30% wider, and more often wider."], "caution": "Some of these results are doubtful; see the notes after them.", "values": {"net_doping_per_cm3": [1e+18, 1e+19, 1e+20, 1e+21], "seebeck_coefficient_microvolt_per_K": {"300 K": [734, 535, 339, 152], "600 K": [786, 588, 390, 189], "900 K": [814, 616, 417, 217]}, "seebeck_coefficient_with_scattering_by_density_of_states_microvolt_per_K": {"300 K": [660, 462, 272, 128], "600 K": [760, 562, 364, 174], "900 K": [794, 595, 397, 199]}, "seebeck_coefficient_by_axis_microvolt_per_K": {"best conducting": {"300 K": [753, 554, 358, 167], "600 K": [798, 599, 400, 198], "900 K": [814, 616, 417, 214]}, "second": {"300 K": [716, 518, 321, 129], "600 K": [766, 568, 370, 169], "900 K": [810, 612, 414, 218]}, "third": {"300 K": [690, 492, 296, 112], "600 K": [756, 558, 360, 164], "900 K": [819, 621, 424, 234]}}, "conductivity_over_relaxation_time_1e18_per_ohm_m_s": {"300 K": [0.006, 0.06, 0.59, 5.6], "600 K": [0.0049, 0.049, 0.49, 4.6], "900 K": [0.004, 0.04, 0.39, 3.7]}, "conductivity_over_relaxation_time_by_axis_1e18_per_ohm_m_s": {"best conducting": {"300 K": [0.011, 0.11, 1.1, 11], "600 K": [0.01, 0.1, 1.0, 9.7], "900 K": [0.0083, 0.083, 0.83, 7.9]}, "second": {"300 K": [0.0041, 0.041, 0.4, 3.5], "600 K": [0.0028, 0.028, 0.28, 2.5], "900 K": [0.0021, 0.021, 0.21, 1.9]}, "third": {"300 K": [0.0031, 0.031, 0.3, 2.3], "600 K": [0.0019, 0.018, 0.18, 1.6], "900 K": [0.0014, 0.014, 0.14, 1.3]}}, "fermi_level_below_the_valence_band_top_eV": {"300 K": [-0.15, -0.09, -0.03, 0.04], "600 K": [-0.36, -0.24, -0.12, 0.01], "900 K": [-0.59, -0.41, -0.23, -0.04]}, "conductivity_mass_in_electron_masses": {"300 K": [4.7, 4.7, 4.7, 5.1], "600 K": [5.8, 5.8, 5.8, 6.2], "900 K": [7.1, 7.1, 7.2, 7.6]}, "seebeck_mass_in_electron_masses": {"300 K": [6.4, 6.4, 6.5, 6.2], "600 K": [4.8, 4.8, 4.8, 4.4], "900 K": [4.0, 4.0, 4.0, 3.7]}, "highest_power_factor_over_relaxation_time_1e10_W_per_m_K2_s": {"300 K": 13, "600 K": 16, "900 K": 17}, "doping_at_that_power_factor_per_cm3": {"300 K": 8e+20, "600 K": 1e+21, "900 K": 1e+21}, "seebeck_coefficient_at_that_power_factor_microvolt_per_K": {"300 K": 167, "600 K": 189, "900 K": 217}, "gap_of_these_bands_eV": 3.49}, "structure": {"cell": {"a": 7.085, "b": 8.637, "c": 7.204, "beta": 113.9}, "sites": [["V", "4e", 0, 0.3366, 0.25], ["Sb", "4a", 0, 0, 0], ["O", "4e", 0, 0.9219, 0.25], ["O", "8f", 0.0769, 0.2147, 0.1091], ["O", "8f", 0.202, 0.4481, 0.406]], "relaxed_in": "r²SCAN", "starting_structure": "a calculated one, made by putting other elements into a structure from the Materials Project or the Crystallography Open Database and relaxing it with the learned potential PET-OMat"}, "ground_state": {"method": "r²SCAN", "program": "dft", "energy_above_hull_meV_per_atom": 0, "magnetic_order": "none"}, "notes_on_the_results": {"notes": ["The bands are r²SCAN's, corrected by a fit to HSE06's own levels at 40 k-points. Near the edges the fit misses a point that is left out of it by about 5 meV, on average.", "The bands have a gap of 3.49 eV, against a gap of 2.36 eV in r²SCAN with spin–orbit coupling.", "Within 0.3 eV of their top, the valence bands have maxima at the zone-boundary point k = (0, 1, 0) (one valley), at the zone-boundary point k = (0.5, 0.5, 0) (2 valleys, 0.03 eV lower) and at Γ (one valley, 0.29 eV lower). Here k is in the reciprocal axes of the conventional cell. Valleys with a barrier of under 15 meV between them count as one.", "The highest power factor is sought among the dopings of 10¹⁷ to 10²¹ per cm³ that give the coefficient the carriers' own sign, and leave the Fermi level within 0.5 eV of the gap. At 600 and 900 K it is still rising at one of those limits."]}, "run_times": {"this_property": ["r²SCAN+SOC single point with band energies, 4 runs (14 atoms, 48 k-points): from 8 s (bands at 10 k-points) to 27 s (bands at 72 k-points) on 16 vCPUs, summing to 74 s.", "Gaussian-process model of a hybrid's correction to the bands, 3 runs: 2 s each on 4 vCPUs (AMD EPYC), summing to 6 s.", "HSE06+SOC single point with band energies, 2 runs (14 atoms, 3×3×3 k-mesh, light settings): 73 s (bands at 12 k-points) and 85 s (bands at 18 k-points) on 16 vCPUs (AMD EPYC).", "BoltzTraP2, band interpolation and Boltzmann transport (14 atoms, 11 bands, 136 irreducible k-points): 5 s on 4 vCPUs (AMD EPYC).", "BoltzTraP2, band interpolation and search for valleys (14 atoms, 11 bands, 136 irreducible k-points): 2 s on 4 vCPUs (AMD EPYC).", "Together these used 63 vCPU-minutes."]}}